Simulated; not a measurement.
{"formula": "HfFeNiAl", "space_group": "F-43m", "property": "magnetic ground state among collinear orders", "method": {"name": "r²SCAN", "program": "dft", "known_error": "On metals of V to Ni other than oxides and halides in our tests, it told rightly whether a magnet has a net moment or is an antiferromagnet in 82 of 96, made strong magnets' net moments 14% too large on average, and gave moments to 13 of 22 that have no magnetic order. Its competing phases and elements may have used any of our builds. Put on one zero, their energies agreed within 0.13 meV per atom in nine of ten, but about one magnetic run in fifty ended in another state."}, "notes": ["The moments are spins alone, and a site's is that within a sphere whose radius is about 0.4 of its atom's shortest bond.", "The values with spin–orbit coupling rest on a further run, with no atom moved and the spins started along c. All the others leave it out.", "r²SCAN puts the magnetic metals Cr, Fe and Co too low in energy beside many of their compounds, so one that has been made can seem unstable, most of all where that element is among its competing phases.", "Plain r²SCAN's moments in the antiferromagnetic metals that we tested were about right where the measured ones are large, but 1 to 2 μB too high where those are about 2 μB or less. Plain r²SCAN also gives moments, small or large, to many metals that have no magnetic order."], "caution": "Some of these results are doubtful; see the notes after them.", "values": {"magnetic_order": "antiferromagnetic", "kind_of_order_is_decided_in_this_method": true, "net_moment_μB_per_formula_unit": 0.0, "site_moments_μB": {"Fe": [1.56, -1.56], "Ni": [0.22, -0.22]}, "with_spin_orbit": {"sizes_of_spin_moments_μB": {"Fe": 1.57, "Ni": 0.24}}, "without_it_on_the_same_k_points": {"sizes_of_spin_moments_μB": {"Fe": 1.57, "Ni": 0.25}}, "list_of_orders": [{"order": "the ground state's order (spins opposed in 2/3 of the Fe–Fe pairs at 4.27 Å and none at 6.04 Å)", "energy_meV_per_magnetic_atom": -45}, {"order": "parallel spins (1.1 μB on Fe)", "energy_meV_per_magnetic_atom": 0}, {"order": "spins opposed in 2/3 of the Fe–Fe pairs at 4.27 Å and 1/3 at 6.04 Å", "energy_meV_per_magnetic_atom": 10.2}, {"order": "spins opposed in half of the Fe–Fe pairs at 4.27 Å and all at 6.04 Å", "energy_meV_per_magnetic_atom": 88}]}, "structure": {"cell": {"a": 6.053}, "sites": [["Hf", "4a", 0, 0, 0], ["Fe", "4c", 0.25, 0.25, 0.25], ["Ni", "4d", 0.75, 0.75, 0.75], ["Al", "4b", 0.5, 0.5, 0.5]], "relaxed_in": "r²SCAN", "starting_structure": "a calculated one from the Open Quantum Materials Database"}, "ground_state": {"method": "r²SCAN", "program": "dft", "energy_above_hull_meV_per_atom": 88}, "notes_on_the_results": {"notes": ["By their coarse meshes of k-points, the list's energies can be several meV off.", "Spins are opposed in 2/3 of the Fe–Fe pairs at 4.28 Å and in none at 6.05 Å. The spins form alternating (100) layers, 3.0 Å apart.", "This is the lowest state found from eight collinear starts. The list's distances and energies, per Fe, are from rougher runs with fewer k-points, on the structure relaxed from parallel spins. With the two compared states relaxed and with the full k-points, this state lies 48 meV per Fe below parallel spins. The list leaves out the state without moments, which lies at +220."]}}